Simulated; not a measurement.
{"formula": "Na2ZnTiO4", "space_group": "I-4", "property": "orbital make-up of the electronic states", "method": {"name": "r²SCAN, with Löwdin's projections of the states", "program": "our DFT code", "known_error": "In our tests on 61 crystals, our DFT code and VASP agreed within 0.05 eV on a centre and 1 point on a share nine times in ten, but another choice of orbitals often changes a share by 10 to 60% of itself, and typically moves a centre by 0.1 eV, or by 0.3 for an early metal's d and 0.7 for a metal's p."}, "notes": ["Our DFT code projects the states on free atoms' orbitals, made orthogonal by Löwdin's method, and our own script averages over energy, so counts and shares are approximate.", "A shell's centre is the mean energy of the middle 80% of its filled states, over all its element's atoms, and its marks are the means around their 10% and 90% points. Its count includes its share of the bonds, so a formally empty shell has one too.", "What a shell has below the lowest energy that is counted, as in the 2s bands of N, O and F, is left out, so its count can be short.", "In our tests against measurement (in arXiv:1505.05245 and arXiv:2007.11150), r²SCAN put the d states of Zn and Cd 1.6 to 3.2 eV too high.", "Energies are from the valence-band top, and states are counted down to −12 eV, or −17 for Zn 3d. A shell may have gaps between its marks, so its centre is a mean and needn't be a level. Weight in a distant band can pull a mark far out, and the centre too.", "The shares of the highest filled and the lowest empty state are means over any states that are degenerate with them. Those within 0.3 eV can differ, since a flatter band nearby can outweigh that state.", "The remaining notes are on the crystal's structure and ground state.", "In a wide-gap oxide of Ti, V, Nb, Ta, Mo or W, the gap in r²SCAN is typically 0 to 15% below the measured edge of absorption, by our tests."], "caution": "Some of these results are doubtful; see the notes after them.", "values": {"filled_shells": {"Zn 3d": {"electrons_per_atom": 10.0, "centre_eV": -3.95, "lower_mark_eV": -4.5, "upper_mark_eV": -1.2}, "Ti 3d": {"electrons_per_atom": 2.1, "centre_eV": -2.16, "lower_mark_eV": -4.0, "upper_mark_eV": -1.1}, "O 2p": {"electrons_per_atom": 5.1, "centre_eV": -1.63, "lower_mark_eV": -3.9, "upper_mark_eV": -0.3}}, "shares_within_0.3_eV_of_the_valence_band_top_percent": {"O 2p": 85, "Zn 3d": 12, "Ti 3d": 1, "the rest": 2}, "shares_within_0.3_eV_of_the_conduction_band_bottom_percent": {"O 2p": 3, "Ti 3d": 3, "the rest": 94}, "shares_of_the_highest_filled_state_percent": {"O 2p": 86, "Zn 3d": 12, "the rest": 2}, "shares_of_the_lowest_empty_state_percent": {"O 2p": 3, "the rest": 97}}, "structure": {"cell": {"a": 5.1, "c": 8.365}, "sites": [["Na", "2a", 0, 0, 0], ["Na", "2c", 0, 0.5, 0.25], ["Zn", "2b", 0, 0, 0.5], ["Ti", "2d", 0, 0.5, 0.75], ["O", "8g", 0.1811, 0.2638, 0.6293]], "relaxed_in": "r²SCAN", "starting_structure": "a calculated one from the Alexandria database"}, "ground_state": {"method": "r²SCAN", "program": "our DFT code", "energy_above_hull_meV_per_atom": 30, "magnetic_order": "none"}, "notes_on_the_results": {"notes": ["The rest of the states lies in shells that aren't named, such as most elements' outer s, or in no orbital, as between the atoms. At the conduction-band bottom it is so large that the named shells are a poor description. Most metals' empty p shells aren't projected on, so their neighbours' counts and shares take in part of that weight."]}, "run_times": {"this_property": ["Our DFT code, r²SCAN single point with density of states (8 atoms, 6×6×6 k-mesh, 13×13×13 k-mesh for the density of states): 17 s on 16 vCPUs (Intel Xeon)."]}}